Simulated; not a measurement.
{"material": "amorphous SiO₂/largely crystalline HfO₂ with an oxide layer of 50% Bi and 50% Ca", "family": "dipole layers between amorphous silica and largely crystalline hafnia", "design": {"dopant": "Ca", "codopant": "Bi", "share": 50}, "added_cations_1e14_per_cm2": {"Bi": 3.63, "Ca": 3.63}, "method": "Learned potentials made this structure. NEP89 quenched the two films, and PET-MAD relaxed them, and then, with every mass set to 25 u, melted the middle of the stack at 5000 K, held it at 3200 K for 4.5 ps, cooled it to 1400 K in 9 ps and then to 100 K, and relaxed it. r²SCAN at 500 eV (PAW, Γ point, dipole correction) then relaxed it for up to 12 steps, towards 0.12 eV/Å. Atoms tagged 0 stayed where the potentials put them, and those tagged 2 moved as one body. The undoped stacks' and crystalline oxides' values were calculated beforehand in the DFT code, with the same PAW files. A threshold shift is the vacuum step of a blank, which is the same stack with a layer of HfO₂, less this stack's.", "check_against_measurements": "This method missed its check: for six elements, differences between mean shifts were 0.32 V off, where 0.25 was allowed and predicting no change gives 0.44. That supports a large change's direction, and not its size. The other quantities are unchecked. No measured shift was compared for Bi. No measured shift was compared for Ca.", "limits": "There is no silicon channel, gate metal or fixed charge, and the layer was put at the interface by hand. The potentials have no explicit long-range electrostatics. PET-MAD's energies favour large dipoles more than r²SCAN's do, so it probably exaggerates differences between layers. The slab's free faces can set its gap. The melt's height is fixed by an assumed volume for each oxide, which the added thickness mostly repeats.", "note": "This is one small glass. Its step scatters from glass to glass by 0.6 to 1.2 V, depending on the layer, so only the mean of many is a prediction. A state's shares are as the DFT code divides it among the atoms, and another division would give other shares.", "zero_of_the_shifts": "The blank only adds HfO₂ to HfO₂, which should shift nothing, yet its vacuum step lies 0.26 ± 0.05 V from that of the stack with no layer, for an unknown cause. So the zero of these shifts is unsure by about that much, and those from the blank were mostly more negative than the measured ones.", "threshold_shift_of_all_cells_V": {"mean": -0.897, "standard_error": 0.081, "cells": 127, "mean_from_the_stack_with_no_layer": -0.626}, "r2SCAN": {"vacuum_step_hafnia_less_silica_eV": 0.525, "slab_gap_eV": 3.175, "highest_filled_state_shares": {"Si": 0.0, "O": 0.89, "Hf": 0.03, "Bi": 0.07, "Ca": 0.0}, "lowest_empty_state_shares": {"Si": 0.33, "O": 0.62, "Hf": 0.0, "Bi": 0.03, "Ca": 0.02}, "threshold_shift_V": -2.378, "largest_force_left_eV_per_angstrom": 0.095, "dopants": {"Bi": {"effective_coordination_number": 3.45, "oxygen_bond_angstrom": 2.179, "share_of_its_oxygens_on_Si": 0.77, "share_of_its_oxygens_on_Hf": 0.38}, "Ca": {"effective_coordination_number": 4.13, "oxygen_bond_angstrom": 2.276, "share_of_its_oxygens_on_Si": 0.59, "share_of_its_oxygens_on_Hf": 0.59}}, "Si_O_Si_bridges": 37, "oxygens_on_one_Si": 21, "O_O_bonds": 0}, "structure_from_the_learned_potentials": {"cell_angstrom": [10.5, 10.5, 29.0], "elements": "Si Si Si O O O O O Si O O O O O O O O O Si O Si O O O Si O O O O O Si O Si O O Si Si O Si Si Si O O O Si O O O Si O O Si O Si Si O O O O O O O O Si O O O Si Si O Si Si Hf O O Hf Hf O Hf O O O O O O Hf O Hf O Hf Hf O O Hf Hf O O O O Hf O O Hf O O O O Hf Hf Hf O Hf O O O O O Hf O O O O O Hf O Hf Hf O Hf O O O Hf O Hf O O O O O Hf O O O O Bi O O Ca O O O O Ca Bi Ca O Bi Ca O O Bi", "tags": "101000110010010110110100101010110101100011110110011011010001100101011000122122212221121222221212122211121121112211112121112121221111222221211121111111111111111111", "positions_angstrom": [[1.879, 7.612, 12.951], [5.356, 6.507, 5.824], [5.445, 1.776, 9.187], [4.18, 5.397, 5.663], [1.628, 4.806, 5.592], [1.114, 8.47, 7.758], [4.256, 5.288, 10.068], [4.237, 2.782, 14.129], [8.049, 5.33, 6.036], [6.78, 2.412, 8.489], [7.782, 5.807, 14.182], [6.089, 2.103, 5.972], [2.906, 4.525, 7.888], [2.946, 8.331, 11.925], [0.042, 10.028, 5.96], [0.438, 8.325, 12.838], [1.665, 6.06, 12.548], [6.75, 5.894, 5.231], [3.017, 5.587, 9.084], [2.74, 7.739, 14.311], [1.043, 8.726, 6.166], [5.442, 8.068, 9.749], [2.514, 9.02, 5.607], [9.442, 9.755, 8.292], [0.511, 1.766, 9.426], [4.476, 9.098, 7.51], [4.726, 2.789, 10.19], [7.927, 3.803, 6.545], [6.522, 7.562, 16.009], [8.487, 1.21, 6.741], [9.232, 3.885, 10.773], [1.828, 1.431, 10.119], [0.017, 8.71, 8.916], [5.344, 4.422, 12.276], [3.513, 2.834, 5.951], [6.455, 6.442, 14.837], [10.05, 9.242, 11.831], [0.571, 7.324, 5.506], [4.574, 1.642, 6.324], [4.758, 7.742, 8.344], [10.1, 1.046, 13.885], [8.655, 8.565, 11.47], [5.593, 0.447, 10.122], [6.032, 9.313, 12.184], [0.358, 5.767, 5.945], [9.735, 2.504, 9.982], [0.523, 9.306, 10.357], [5.62, 6.753, 7.407], [9.351, 6.058, 8.471], [1.642, 5.541, 9.94], [8.981, 4.94, 9.558], [4.083, 9.208, 5.93], [1.241, 1.117, 14.006], [1.115, 4.784, 16.509], [9.804, 0.37, 7.164], [9.697, 7.386, 9.268], [4.896, 7.964, 5.205], [0.142, 5.61, 7.566], [4.504, 1.344, 7.928], [6.561, 1.422, 12.457], [0.08, 4.304, 11.638], [0.369, 1.413, 7.868], [4.37, 0.25, 5.506], [1.558, 4.922, 11.437], [9.456, 5.36, 5.21], [0.724, 5.544, 15.169], [3.315, 7.041, 8.511], [4.341, 4.047, 11.121], [5.624, 0.359, 11.783], [8.207, 6.273, 7.357], [3.06, 4.377, 6.264], [7.349, 2.369, 6.953], [6.443, 7.706, 18.099], [9.979, 5.152, 23.739], [6.483, 7.959, 23.794], [8.22, 10.382, 19.545], [1.233, 9.11, 23.363], [9.981, 10.402, 23.74], [8.23, 3.86, 23.368], [0.151, 3.498, 16.774], [1.231, 7.64, 21.972], [1.23, 5.116, 21.78], [2.98, 5.152, 23.734], [10.001, 1.125, 20.193], [8.17, 6.578, 18.132], [2.981, 1.276, 22.264], [1.648, 8.556, 18.644], [8.233, 9.109, 23.367], [6.478, 2.71, 23.795], [6.48, 1.273, 22.269], [1.231, 3.86, 23.362], [8.229, 2.389, 21.981], [8.356, 1.568, 18.278], [2.982, 6.526, 22.264], [8.259, 5.333, 19.649], [4.74, 10.366, 21.782], [5.652, 7.243, 13.566], [2.982, 7.962, 23.79], [4.736, 5.116, 21.783], [4.732, 3.86, 23.365], [3.008, 5.911, 19.977], [5.072, 6.147, 17.971], [1.06, 10.082, 19.659], [8.232, 7.639, 21.978], [6.463, 6.34, 20.181], [9.755, 9.158, 19.573], [8.23, 5.113, 21.784], [4.922, 5.048, 19.541], [3.151, 1.198, 14.565], [3.005, 1.916, 18.262], [4.734, 7.64, 21.976], [9.979, 1.274, 22.267], [6.848, 3.995, 19.094], [9.42, 0.145, 15.078], [5.512, 5.16, 15.248], [6.681, 9.035, 19.803], [8.23, 10.364, 21.785], [4.333, 8.789, 13.476], [6.48, 5.15, 23.741], [9.76, 3.96, 19.499], [2.744, 4.516, 16.496], [1.093, 0.874, 18.129], [1.23, 10.365, 21.78], [10.224, 2.355, 18.398], [9.984, 7.962, 23.79], [4.926, 10.116, 19.645], [4.735, 9.11, 23.365], [1.229, 2.389, 21.973], [1.114, 5.056, 19.696], [2.867, 1.71, 16.353], [6.452, 1.124, 20.068], [10.059, 6.374, 20.171], [6.482, 6.524, 22.268], [4.732, 2.391, 21.975], [9.98, 6.525, 22.266], [6.482, 10.4, 23.743], [2.982, 10.403, 23.733], [4.478, 3.28, 18.696], [2.979, 2.712, 23.788], [0.999, 5.841, 17.801], [6.348, 2.243, 18.182], [3.014, 0.656, 20.021], [9.982, 2.712, 23.792], [4.837, 0.847, 18.078], [4.068, 0.267, 12.315], [6.758, 3.26, 13.518], [9.92, 0.226, 12.404], [7.716, 9.527, 17.579], [9.674, 4.655, 13.981], [8.01, 3.868, 11.738], [1.681, 3.243, 19.106], [4.291, 10.076, 14.893], [4.608, 8.665, 18.368], [2.976, 10.022, 10.445], [6.82, 7.478, 11.435], [3.072, 7.187, 17.704], [2.774, 3.872, 11.643], [3.589, 4.77, 14.546], [10.108, 7.692, 17.993], [9.354, 2.463, 13.792], [6.714, 1.902, 16.238], [7.37, 10.436, 15.677]]}, "structure_after_r2SCAN": {"cell_angstrom": [10.5, 10.5, 29.0], "elements": "Si Si Si O O O O O Si O O O O O O O O O Si O Si O O O Si O O O O O Si O Si O O Si Si O Si Si Si O O O Si O O O Si O O Si O Si Si O O O O O O O O Si O O O Si Si O Si Si Hf O O Hf Hf O Hf O O O O O O Hf O Hf O Hf Hf O O Hf Hf O O O O Hf O O Hf O O O O Hf Hf Hf O Hf O O O O O Hf O O O O O Hf O Hf Hf O Hf O O O Hf O Hf O O O O O Hf O O O O Bi O O Ca O O O O Ca Bi Ca O Bi Ca O O Bi", "tags": "101000110010010110110100101010110101100011110110011011010001100101011000122122212221121222221212122211121121112211112121112121221111222221211121111111111111111111", "positions_angstrom": [[1.977, 7.646, 12.95], [5.356, 6.507, 5.824], [5.453, 1.774, 9.183], [4.18, 5.397, 5.663], [1.628, 4.806, 5.592], [1.114, 8.47, 7.758], [4.302, 5.278, 10.022], [4.53, 2.818, 14.002], [8.049, 5.33, 6.036], [6.78, 2.412, 8.489], [8.029, 5.975, 13.894], [6.089, 2.103, 5.972], [2.906, 4.525, 7.888], [3.017, 8.364, 11.903], [0.042, 10.028, 5.96], [0.534, 8.357, 12.853], [1.75, 6.098, 12.539], [6.75, 5.894, 5.231], [3.039, 5.586, 9.083], [2.871, 7.767, 14.288], [1.043, 8.726, 6.166], [5.456, 8.051, 9.741], [2.514, 9.02, 5.607], [9.442, 9.755, 8.292], [0.614, 1.778, 9.406], [4.476, 9.098, 7.51], [4.74, 2.773, 10.194], [7.927, 3.803, 6.545], [6.908, 7.51, 15.944], [8.487, 1.21, 6.741], [9.313, 3.888, 10.775], [1.956, 1.419, 10.035], [0.017, 8.71, 8.916], [5.476, 4.465, 12.194], [3.513, 2.834, 5.951], [6.742, 6.482, 14.72], [10.164, 9.281, 11.837], [0.571, 7.324, 5.506], [4.574, 1.642, 6.324], [4.758, 7.742, 8.344], [10.379, 1.106, 13.823], [8.739, 8.652, 11.519], [5.644, 0.438, 10.084], [6.122, 9.31, 12.126], [0.358, 5.767, 5.945], [9.872, 2.538, 9.985], [0.576, 9.291, 10.335], [5.62, 6.753, 7.407], [9.351, 6.058, 8.471], [1.671, 5.534, 9.941], [9.027, 4.936, 9.555], [4.083, 9.208, 5.93], [1.517, 1.205, 13.923], [1.516, 4.747, 16.435], [9.804, 0.37, 7.164], [9.68, 7.395, 9.26], [4.896, 7.964, 5.205], [0.142, 5.61, 7.566], [4.504, 1.344, 7.928], [6.696, 1.393, 12.396], [0.128, 4.357, 11.658], [0.369, 1.413, 7.868], [4.37, 0.25, 5.506], [1.616, 4.949, 11.452], [9.456, 5.36, 5.21], [0.963, 5.558, 15.178], [3.315, 7.041, 8.511], [4.412, 4.064, 11.101], [5.727, 0.351, 11.741], [8.207, 6.273, 7.357], [3.06, 4.377, 6.264], [7.349, 2.369, 6.953], [6.984, 7.552, 18.061], [10.553, 4.977, 23.658], [7.056, 7.784, 23.713], [8.782, 10.239, 19.46], [1.806, 8.935, 23.282], [10.555, 10.227, 23.659], [8.804, 3.685, 23.287], [0.645, 3.395, 16.683], [1.805, 7.465, 21.892], [1.803, 4.941, 21.7], [3.553, 4.978, 23.654], [10.567, 0.975, 20.091], [8.713, 6.416, 18.021], [3.555, 1.102, 22.184], [2.188, 8.418, 18.544], [8.807, 8.934, 23.287], [7.052, 2.535, 23.714], [7.054, 1.098, 22.189], [1.804, 3.685, 23.282], [8.802, 2.214, 21.9], [8.902, 1.419, 18.171], [3.555, 6.352, 22.184], [8.83, 5.187, 19.568], [5.313, 10.191, 21.701], [5.802, 7.295, 13.547], [3.556, 7.788, 23.709], [5.31, 4.942, 21.702], [5.305, 3.685, 23.284], [3.567, 5.738, 19.878], [5.639, 5.975, 17.906], [1.617, 9.925, 19.578], [8.805, 7.464, 21.898], [7.037, 6.197, 20.09], [10.305, 9.015, 19.463], [8.804, 4.938, 21.704], [5.498, 4.883, 19.477], [3.415, 1.26, 14.501], [3.557, 1.753, 18.204], [5.307, 7.466, 21.896], [10.552, 1.099, 22.187], [7.398, 3.848, 19.022], [9.786, 0.15, 15.009], [5.846, 5.158, 15.094], [7.245, 8.891, 19.719], [8.804, 10.189, 21.704], [4.443, 8.815, 13.446], [7.054, 4.975, 23.661], [10.31, 3.797, 19.4], [3.161, 4.606, 16.313], [1.658, 0.709, 18.033], [1.803, 10.191, 21.7], [10.776, 2.194, 18.298], [10.558, 7.787, 23.71], [5.479, 9.963, 19.579], [5.308, 8.935, 23.285], [1.802, 2.214, 21.893], [1.658, 4.884, 19.636], [3.306, 1.82, 16.284], [7.01, 0.972, 19.978], [10.609, 6.212, 20.093], [7.056, 6.349, 22.188], [5.305, 2.216, 21.894], [10.554, 6.35, 22.186], [7.055, 10.225, 23.663], [3.556, 10.228, 23.652], [5.019, 3.128, 18.616], [3.553, 2.538, 23.708], [1.48, 5.717, 17.779], [6.885, 2.105, 18.13], [3.57, 0.486, 19.952], [10.555, 2.537, 23.711], [5.376, 0.681, 17.99], [4.177, 0.287, 12.289], [6.893, 3.22, 13.457], [10.165, 0.297, 12.34], [8.256, 9.383, 17.48], [9.853, 4.672, 14.078], [8.041, 3.777, 11.648], [2.23, 3.083, 19.007], [4.484, 10.097, 14.844], [5.14, 8.484, 18.354], [3.08, 10.015, 10.42], [6.952, 7.464, 11.468], [3.611, 6.99, 17.713], [2.847, 3.907, 11.654], [3.909, 4.848, 14.375], [10.635, 7.579, 17.862], [9.607, 2.504, 13.741], [7.184, 1.816, 16.161], [7.782, 10.33, 15.628]]}, "run_times": ["melt and quench of 2 cells with the learned potential PET-MAD, 64 runs (162 atoms): 3,067 to 6,773 s each on 4 vCPUs (AMD EPYC, Intel Xeon).", "r²SCAN relaxation, 128 runs (162 atoms): 112 to 903 s each on 16 vCPUs (AMD EPYC, Intel Xeon).", "HSE06 single point, 4 runs (162 atoms): 463 to 796 s each on 16 vCPUs (AMD EPYC)."]}